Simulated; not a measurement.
{"formula": "NH4NaSO4·2H2O", "space_group": "P2_12_12_1", "property": "electric field gradients and quadrupole couplings", "method": {"name": "r²SCAN+rVV10", "program": "dft", "known_error": "In our tests on 74 crystals, 83 quadrupole couplings of various elements lay typically 10% from the measured ones, and within 25% four times in five, though small ones can be far off."}, "notes": ["The gradients are for atoms at rest. Vzz is the tensor's principal value of largest size. A coupling is the size of eQVzz/h, for the isotope's tabulated quadrupole moment Q (Stone, IAEA, INDC(NDS)-0833, 2021). A site's number counts its element's sites in the structure's order.", "Our tests had no ²H, and no ¹⁴N in a molecule. Where water or a CH₃, NH₃ or NH₄ group turns, a measured coupling is an average, and can be far smaller.", "The remaining notes are on the crystal's structure and ground state.", "The gap in r²SCAN+rVV10 is typically 20 to 30% too narrow, by our tests."], "caution": "Some of these results are doubtful; see the notes after them.", "structure": {"cell": {"a": 6.193, "b": 8.011, "c": 12.637}, "sites": [["Na", "4a", 0.0813, 0.2315, 0.4873], ["N", "4a", 0.1361, 0.1451, 0.1568], ["H", "4a", 0.0011, 0.2203, 0.1582], ["H", "4a", 0.1268, 0.6001, 0.824], ["H", "4a", 0.1601, 0.4724, 0.9133], ["H", "4a", 0.1407, 0.0665, 0.2215], ["H", "4a", 0.2065, 0.7676, 0.1981], ["H", "4a", 0.2675, 0.5934, 0.1527], ["H", "4a", 0.1385, 0.0769, 0.0876], ["H", "4a", 0.2661, 0.2253, 0.1578], ["S", "4a", 0.1235, 0.1071, 0.884], ["O", "4a", 0.0731, 0.5828, 0.6828], ["O", "4a", 0.1087, 0.2668, 0.9403], ["O", "4a", 0.1406, 0.9677, 0.9607], ["O", "4a", 0.1718, 0.592, 0.8977], ["O", "4a", 0.1833, 0.8939, 0.3133], ["O", "4a", 0.1955, 0.6985, 0.1347]], "relaxed_in": "r²SCAN+rVV10", "starting_structure": "a measured one from the Crystallography Open Database"}, "values": {"sites": {"Na": {"Vzz_1e21_V_per_m2": 0.65, "asymmetry": 0.81, "Vzz_axis": "at 87° to its shortest bond (to O)", "isotope": "23Na", "quadrupole_coupling_size_MHz": 1.64, "highest_NQR_line_MHz": 0.903}, "N": {"Vzz_1e21_V_per_m2": 0.132, "asymmetry": 0.81, "isotope": "14N", "quadrupole_coupling_size_MHz": 0.065, "highest_NQR_line_MHz": 0.062}, "H1": {"Vzz_1e21_V_per_m2": 2.81, "asymmetry": 0.01, "isotope": "2H", "quadrupole_coupling_size_MHz": 0.194, "highest_NQR_line_MHz": 0.146}, "H2": {"Vzz_1e21_V_per_m2": 3.68, "asymmetry": 0.11, "isotope": "2H", "quadrupole_coupling_size_MHz": 0.254, "highest_NQR_line_MHz": 0.198}, "H3": {"Vzz_1e21_V_per_m2": 3.39, "asymmetry": 0.13, "isotope": "2H", "quadrupole_coupling_size_MHz": 0.235, "highest_NQR_line_MHz": 0.183}, "H4": {"Vzz_1e21_V_per_m2": 2.73, "asymmetry": 0.02, "isotope": "2H", "quadrupole_coupling_size_MHz": 0.189, "highest_NQR_line_MHz": 0.142}, "H5": {"Vzz_1e21_V_per_m2": 3.55, "asymmetry": 0.12, "isotope": "2H", "quadrupole_coupling_size_MHz": 0.245, "highest_NQR_line_MHz": 0.191}, "H6": {"Vzz_1e21_V_per_m2": 3.44, "asymmetry": 0.13, "isotope": "2H", "quadrupole_coupling_size_MHz": 0.237, "highest_NQR_line_MHz": 0.186}, "H7": {"Vzz_1e21_V_per_m2": 2.74, "asymmetry": 0.01, "isotope": "2H", "quadrupole_coupling_size_MHz": 0.189, "highest_NQR_line_MHz": 0.143}, "H8": {"Vzz_1e21_V_per_m2": 2.85, "asymmetry": 0.02, "isotope": "2H", "quadrupole_coupling_size_MHz": 0.197, "highest_NQR_line_MHz": 0.148}, "S": {"Vzz_1e21_V_per_m2": -1.14, "asymmetry": 0.65, "isotope": "33S", "quadrupole_coupling_size_MHz": 1.91, "highest_NQR_line_MHz": 1.02}, "O1": {"Vzz_1e21_V_per_m2": 13.4, "asymmetry": 0.07, "isotope": "17O", "quadrupole_coupling_size_MHz": 8.3, "highest_NQR_line_MHz": 2.49}, "O2": {"Vzz_1e21_V_per_m2": 13.3, "asymmetry": 0.06, "isotope": "17O", "quadrupole_coupling_size_MHz": 8.24, "highest_NQR_line_MHz": 2.47}, "O3": {"Vzz_1e21_V_per_m2": 13.4, "asymmetry": 0.05, "isotope": "17O", "quadrupole_coupling_size_MHz": 8.29, "highest_NQR_line_MHz": 2.48}, "O4": {"Vzz_1e21_V_per_m2": -13.0, "asymmetry": 0.85, "isotope": "17O", "quadrupole_coupling_size_MHz": 8.05, "highest_NQR_line_MHz": 2.18}, "O5": {"Vzz_1e21_V_per_m2": 13.3, "asymmetry": 0.08, "isotope": "17O", "quadrupole_coupling_size_MHz": 8.23, "highest_NQR_line_MHz": 2.47}, "O6": {"Vzz_1e21_V_per_m2": -13.3, "asymmetry": 0.83, "isotope": "17O", "quadrupole_coupling_size_MHz": 8.25, "highest_NQR_line_MHz": 2.24}}}, "ground_state": {"method": "r²SCAN+rVV10", "program": "dft", "energy_above_hull_meV_per_atom": 1, "magnetic_order": "none"}, "notes_on_the_results": {"notes": ["Where the asymmetry is near 1, Vzz's sign and axis say little.", "The remaining notes are on the crystal's structure and ground state.", "Its volume ends 5% smaller than in the measured structure from which it began. The calculation leaves out thermal and zero-point expansion."]}, "run_times": {"this_property": ["r²SCAN+rVV10 single point with electric field gradients (68 atoms, 72 k-points): 17 s on 16 vCPUs (AMD EPYC)."]}}